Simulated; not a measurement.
{"formula": "PbCd5Cl12", "space_group": "C2/m", "property": "orbital make-up of the electronic states", "method": {"name": "r²SCAN+rVV10, with Löwdin's projections of the states", "program": "our DFT code", "known_error": "In our tests on 61 crystals, our DFT code and VASP agreed within 0.05 eV on a centre and 1 point on a share nine times in ten, but another choice of orbitals often changes a share by 10 to 60% of itself, and typically moves a centre by 0.1 eV, or by 0.3 for an early metal's d and 0.7 for a metal's p."}, "notes": ["Our DFT code projects the states on free atoms' orbitals, made orthogonal by Löwdin's method, and our own script averages over energy, so counts and shares are approximate.", "A shell's centre is the mean energy of the middle 80% of its filled states, over all its element's atoms, and its marks are the means around their 10% and 90% points. Its count includes its share of the bonds, so a formally empty shell has one too.", "In our tests against measurement (in arXiv:1505.05245 and arXiv:2007.11150), r²SCAN put the d states of Zn and Cd 1.6 to 3.2 eV too high.", "Energies are from the valence-band top, and states are counted down to −17 eV. A shell may have gaps between its marks, so its centre is a mean and needn't be a level. Weight in a distant band can pull a mark far out, and the centre too.", "The shares of the highest filled and the lowest empty state are means over any states that are degenerate with them. Those within 0.3 eV can differ, since a flatter band nearby can outweigh that state.", "These states are calculated without spin–orbit coupling, which would split Pb 6p.", "The remaining notes are on the crystal's structure and ground state.", "Without spin–orbit coupling, the gap in r²SCAN+rVV10 of a halide of Tl or Pb is typically about 10% too narrow."], "caution": "Some of these results are doubtful; see the notes after them.", "values": {"filled_shells": {"Pb 6s": {"electrons_per_atom": 2.0, "centre_eV": -5.78, "lower_mark_eV": -8.0, "upper_mark_eV": -0.1}, "Pb 6p": {"electrons_per_atom": 1.3, "centre_eV": null, "lower_mark_eV": null, "upper_mark_eV": -1.9}, "Cd 4d": {"electrons_per_atom": 10.0, "centre_eV": -7.04, "lower_mark_eV": -7.3, "upper_mark_eV": -6.5}, "Cl 3p": {"electrons_per_atom": 5.6, "centre_eV": -1.99, "lower_mark_eV": -3.9, "upper_mark_eV": -0.8}}, "shares_within_0.3_eV_of_the_valence_band_top_percent": {"Cl 3p": 78, "Pb 6s": 20, "Cd 4d": 1, "the rest": 1}, "shares_within_0.3_eV_of_the_conduction_band_bottom_percent": {"Cl 3p": 20, "Pb 6p": 4, "the rest": 76}, "shares_of_the_highest_filled_state_percent": {"Cl 3p": 80, "Pb 6s": 18, "Cd 4d": 1, "the rest": 1}, "shares_of_the_lowest_empty_state_percent": {"Cl 3p": 18, "Pb 6s": 1, "the rest": 81}}, "structure": {"cell": {"a": 6.765, "b": 11.716, "c": 11.828, "beta": 100.99}, "sites": [["Pb", "2a", 0, 0, 0], ["Cd", "2d", 0, 0.5, 0.5], ["Cd", "4g", 0, 0.3333, 0], ["Cd", "4h", 0, 0.1663, 0.5], ["Cl", "4i", 0.125, 0, 0.3778], ["Cl", "4i", 0.3188, 0, 0.8706], ["Cl", "8j", 0.1273, 0.3338, 0.3806], ["Cl", "8j", 0.2242, 0.181, 0.1295]], "relaxed_in": "r²SCAN+rVV10", "starting_structure": "a calculated one from the Alexandria database"}, "ground_state": {"method": "r²SCAN+rVV10", "program": "our DFT code", "energy_above_hull_meV_per_atom": 25, "magnetic_order": "none"}, "notes_on_the_results": {"notes": ["Part of Pb 6p lies far down, among the s bands, which pull its lower mark down to −14.4 eV, and can pull its centre too, which comes out at −4.75 eV, so neither is given as a value.", "The rest of the states lies in shells that aren't named, such as most elements' outer s, or in no orbital, as between the atoms. At the conduction-band bottom it is so large that the named shells are a poor description. Most metals' empty p shells aren't projected on, so their neighbours' counts and shares take in part of that weight."]}, "run_times": {"this_property": ["Our DFT code, r²SCAN+rVV10 single point with density of states (18 atoms, 75 k-points, 500-point k-mesh for the density of states): 76 s on 16 vCPUs (Intel Xeon)."]}}